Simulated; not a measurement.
{"formula": "Sr5As2OS", "space_group": "P4/mmm", "property": "surface energy and band edges", "of": {"face": "(1 0 1)", "terminations": ["half a plane of Sr2O, with Sr at 1.08 Å beneath it as cut", "half a plane of Sr2O, with Sr at 1.08 Å beneath it as cut"]}, "method": {"name": "r²SCAN+rVV10 on a slab, with HSE06 for the band edges that are marked so", "program": "dft", "known_error": "In our tests on ten faces, ionisation energies were on average 0.4 eV off in HSE06 and 0.8 in r²SCAN, and up to 1.1 and 1.7 too low (MgO), and seven faces' affinities 0.3 and 0.4 eV off on average, and up to 0.9 and 1.2; the surface energy is untested."}, "notes": ["The band edges given are the crystal's own.", "The surface stress is rough: in our test on one face of a metal, it went from 0.8 to 1.9 N/m with the mesh and the thickness.", "The cut leaves half of one plane on each side, and a face that ends in a whole plane can have very different values.", "The cut breaks 12.2 Sr–As (3.29 to 3.38 Å), 3.5 Sr–O (2.37 to 2.77 Å) and 3.5 Sr–S (3.35 Å) bonds per nm², for the two new faces together.", "The slab's two sides end in the same planes, but their atoms may lie differently, so its energy and stress are their means, and any pair of numbers has one for each.", "The slab is bare and stoichiometric. A learned potential (PET-OMat) chose its cut and starting positions, from which r²SCAN+rVV10 relaxed it, with its middle held. A reconstruction may have been missed.", "The remaining notes are on the crystal's structure and ground state.", "The gap in r²SCAN+rVV10 is typically 20 to 30% too narrow, by our tests."], "caution": "Some of these results are doubtful; see the notes after them.", "structure": {"cell": {"a": 4.734, "c": 11.2}, "sites": [["Sr", "1a", 0, 0, 0], ["Sr", "2e", 0, 0.5, 0.5], ["Sr", "2h", 0.5, 0.5, 0.2523], ["As", "2g", 0, 0, 0.2956], ["O", "1d", 0.5, 0.5, 0.5], ["S", "1c", 0.5, 0.5, 0]], "relaxed_in": "r²SCAN+rVV10", "starting_structure": "a calculated one from the Alexandria database", "slab": {"atoms": 90, "thickness_A": 21.8, "surface_cell": {"a": 4.73, "b": 24.32, "gamma": 90.0}}}, "values": {"mean_surface_energy_J_per_m2": 0.85, "ionisation_energy_eV": [2.53, 2.83], "electron_affinity_eV": [1.08, 1.39], "ionisation_energy_hse06_eV": [2.57, 2.88], "electron_affinity_hse06_eV": [0.77, 1.08], "work_function_eV": [2.34, 2.65], "mean_tensile_surface_stress_averaged_over_directions_N_per_m": -0.1, "outer_atoms_move_out_from_slab_middle_A": [{"Sr": {"least": -0.85, "greatest": 0.3}, "O": 0.0}, {"Sr": {"least": -0.82, "greatest": 0.26}, "O": 0.01}]}, "ground_state": {"method": "r²SCAN+rVV10", "program": "dft", "energy_above_hull_meV_per_atom": 66, "magnetic_order": "none"}, "notes_on_the_results": {"notes": ["Relaxing moves S atoms by up to 1.1 Å, so the values are of a face that has rearranged, and may no longer end as it was cut.", "The slab has no gap, because its faces have states of their own or charge passes between them. Moments or a larger reconstruction could open a gap and lower the energy.", "HSE06 was run on a mesh that is coarse for a slab with no gap, so its band edges are less sure.", "Another cut of this face gives 0.9 J/m², as the mean of its two sides.", "Another cut of this face gives 0.94 J/m²."]}, "run_times": {"this_property": ["The learned potential PET-OMat, first guess at the structure, which DFT may not use (9 atoms): 8 s on 4 vCPUs (AMD EPYC).", "The learned potential PET-OMat, screening and relaxations of candidate slabs, 4 runs (at most 128 atoms): from 33 s (1 face) to 6.8 min (12 faces) on 16 vCPUs, summing to 9.5 min.", "r²SCAN+rVV10 relaxation in a fixed cell, 11 runs (cell with vacuum): from 16 s (18 atoms, 16 k-points, 6 steps) to 7.3 min (90 atoms, 16 k-points, 7 steps) on 16 vCPUs, summing to 25 min.", "r²SCAN+rVV10 relaxation in a fixed cell (9 atoms, 16 k-points, cell with vacuum, 5 steps): 19 s on 4 vCPUs (AMD EPYC).", "r²SCAN+rVV10 single point, 21 runs: from 9 s (18 atoms, 72 k-points) to 6.8 min (90 atoms, 36 k-points, cell with vacuum) on 16 vCPUs, summing to 31 min.", "r²SCAN+rVV10 single point, 10 runs: from 6 s (9 atoms, 9 k-points, cell with vacuum) to 39 s (36 atoms, 4 k-points, cell with vacuum) on 4 vCPUs, summing to 2.5 min.", "r²SCAN+rVV10 single point with band energies, 3 runs (cell with vacuum): from 16 s (18 atoms, 25 k-points, bands at 17 k-points) to 3.3 min (90 atoms, 9 k-points, bands at 12 k-points) on 16 vCPUs (AMD EPYC), summing to 4.9 min.", "r²SCAN+rVV10 single point with band energies, 2 runs (9 atoms, bands at 1 k-point): 6 s (36 k-points) and 12 s (64 k-points) on 4 vCPUs (AMD EPYC).", "HSE06 single point with band energies (9 atoms, 64 k-points, bands at 1 k-point): 15 s on 16 vCPUs (AMD EPYC).", "HSE06 single point, 5 runs (cell with vacuum): from 13 s (9 atoms, 9 k-points) to 6.3 min (54 atoms, 5 k-points) on 16 vCPUs (AMD EPYC), summing to 12 min.", "Together these used 22 vCPU-hours.", "These runs were for 6 cuts of its faces together."]}}